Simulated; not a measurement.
{"formula": "Rb2DyYTe4", "space_group": "P2/m", "property": "Bader charges", "method": {"name": "r²SCAN+rVV10, with Bader's analysis of the density", "program": "our DFT code", "known_error": "In our tests on ten compounds of lanthanides with 4f in the core, our DFT code's charge on the lanthanide was 0.03 to 0.08 e higher than VASP's, and no other element's differed by more."}, "notes": ["A Bader charge is not an oxidation state: in a salt it's usually smaller, and in an alloy it also counts how the atoms share the space.", "Our own script averages the atoms' charges, and gives any maximum of the density on a bond between two like atoms of a non-metal or metalloid to those atoms.", "The values leave out spin–orbit coupling.", "The remaining notes are on the crystal's structure and ground state.", "Dy is calculated as trivalent, with its 4f electrons held in the core, so their moment and levels are left out. Its PAW file is pslibrary's, regenerated with an added f projector that was set by agreement with VASP.", "The gap in r²SCAN+rVV10 is typically 20 to 30% too narrow, by our tests.", "With spin–orbit coupling a gap in r²SCAN+rVV10 is usually too narrow, so it needn't be nearer the real one than the gap without.", "The ground state's values with spin–orbit coupling are our DFT code's without it, plus the changes that VASP finds in r²SCAN, since our DFT code can't add it with our PAW files that hold 4f electrons in the core."], "caution": "The crystal's structure or ground state is in some doubt; see the notes after the results.", "structure": {"cell": {"a": 7.763, "b": 4.482, "c": 8.822, "beta": 107.06}, "sites": [["Rb", "1a", 0, 0, 0], ["Rb", "1e", 0.5, 0.5, 0], ["Dy", "1f", 0, 0.5, 0.5], ["Y", "1g", 0.5, 0, 0.5], ["Te", "2m", 0.2333, 0, 0.7017], ["Te", "2n", 0.2654, 0.5, 0.298]], "relaxed_in": "r²SCAN+rVV10", "starting_structure": "a calculated one from the Alexandria database"}, "values": {"mean_charges_e": {"Rb": 0.78, "Dy": 1.8, "Y": 1.89, "Te": -1.31}, "mean_basin_volumes_Å3": {"Rb": 29.6, "Dy": 18.1, "Y": 16.6, "Te": 49.9}}, "ground_state": {"method": "r²SCAN+rVV10", "program": "our DFT code", "energy_above_hull_meV_per_atom": 0, "magnetic_order_without_4f_moments": "none"}, "notes_on_the_results": {"notes": ["The remaining notes are on the crystal's structure and ground state.", "The ground state's band edges weren't searched for again with spin–orbit coupling, so its gap with that may be too wide."]}, "run_times": {"this_property": ["Our DFT code, r²SCAN+rVV10 single point with Bader charges (8 atoms, 140 k-points): 43 s on 4 vCPUs (Intel Xeon)."]}}